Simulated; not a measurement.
{"material": "Fm-3m YH₂(111) on Pm-3m ScRh₃(111)", "family": "joints between two conductors", "design": {"substrate": "ScRh3", "film": "YH2", "fit": 1}, "method": "One abrupt interface between two stoichiometric slabs in vacuum, at 0 K, with the film strained to the substrate. Indices are on the axes of each space group's standard setting. Each crystal was relaxed beforehand in r²SCAN+rVV10 in VASP. The learned potential PET-MAD ranked its faces and endings, and with D3 chose the arrangement, and but for magnetic metals and some other magnets set the film's thinning and inner displacements and each slab's far face, which DFT holds as they are. r²SCAN+rVV10 in our DFT code (PAW, 480 eV, dipole correction) relaxed up to 6 Å on each side of the interface, and the same atoms of each slab alone, for up to three pairs of endings. The values are those of the pair with the highest work of separation less the cost of its two cuts, which is the potential's less what the bare slabs gain in DFT.", "check_against_measurements": {"summary": "The works were compared with published values for 30 pairs. The 6 pairs of solid elements, whose values rest on estimated surface energies, were 0.27 J/m² off (root mean square), but the 24 of a metal on a carbide, nitride or boride, mostly measured as liquid drops and then raised by 28% (the median by which the solid metals' calculated surface energies exceed their liquids' measured surface tensions), were 1.3 J/m² too high on average, and their differences hardly beat predicting none (1.15 against 1.26 J/m²). The work functions of 41 faces, nearly all of elements, were 0.31 eV off, and 0.11 eV too low on average. Works between other compounds, and the distance, are unchecked. About a fifth of the library was added after this comparison: most of its magnets, ordered alloys and semimetals, every crystal of over 24 atoms, and those with Pr, Nd or a noble gas.", "properties": {"work of separation": {"bar": "missed, with an error in a change of 1.18 J/m², against a bar of 0.45 and 1.44 for predicting no change", "least_change_taken_as_resolved": "1.45 J/m²"}, "contact potential": {"bar": "missed, with an error in a change of 0.41 eV, against a bar of 0.30 and 0.82 for predicting no change", "least_change_taken_as_resolved": "0.45 eV"}}}, "warnings": ["Nothing tests how far the two crystals would react in time, or whether this interface could be grown. Other faces, endings or oxygen contents can give very different values."], "caution": "Some of these results are doubtful; see the notes after them.", "substrate": {"formula": "ScRh3", "space_group": "Pm-3m", "lattice_lengths_A": [3.891, 3.891, 3.891], "face": "(111)", "cells_in_the_ending": 1, "outer_planes_before_relaxing": "ScRh₃, ScRh₃ at 2.2 Å", "on_the_relaxed_bare_face": "each element's outermost atom lies at a depth of 0.0 Å for Sc and 0.1 Å for Rh", "bare_work_function_eV": 4.32}, "film": {"formula": "YH2", "space_group": "Fm-3m", "lattice_lengths_A": [5.192, 5.192, 5.192], "face": "(111)", "cells_in_the_ending": 1, "outer_planes_before_relaxing": "H, Y at 0.7 Å, H at 1.5 Å, H at 3.0 Å", "on_the_relaxed_bare_face": "each element's outermost atom lies at a depth of 0.0 Å for H and 1.0 Å for Y", "note": "The lattice lengths are the unstrained crystal's, and the bare levels the strained film's.", "bare_work_function_eV": 2.98}, "fit": "7 cells of YH₂(111) on 3 of ScRh₃(111), with [2-31] along [1-21], in 78.7 Å² and 156 atoms; the film is strained by −1.9% and −1.9% in the plane and +0.8% along its normal", "values": {"work_of_separation_J_per_m2": 2.56, "shortest_distance_across_A": 1.7, "contact_potential_eV": -1.34}, "standard_errors": {}, "definitions": {"work_of_separation_J_per_m2": "The energy to part the interface into two relaxed slabs, with the film still strained.", "shortest_distance_across_A": "The shortest distance between an atom of the substrate and one of the film.", "contact_potential_eV": "The film's work function less the substrate's, on the bare faces that join."}, "search": ["the learned potential PET-MAD, with D3's dispersion, relaxed 32 placings, and has a work of separation of 2.76 J/m² for this one", "ScRh₃ ends, before relaxing and in one cell of its face, in ScRh₃, ScRh₃ at 2.2 Å", "YH₂ ends, before relaxing and in one cell of its face, in H, Y at 0.7 Å, H at 1.5 Å, H at 3.0 Å"], "other_endings": [], "bonding": "shortest distance across 1.70 Å (H–Rh, the film's atom first); contacts within 1.17 times their covalent radii and 0.7 Å of both atoms' shortest: H–Rh 5.1 per nm² at 1.70–1.78 Å, H–Sc 2.5 per nm² at 2.16–2.25 Å, Y–Rh 8.9 per nm² at 2.65–3.14 Å", "structure": {"cell_A": [[0.0, 9.531, 0.0], [-8.254, -4.765, 0.0], [0.0, 0.0, 38.4]], "symbols": "Sc Rh Rh Rh Sc Rh Rh Rh Sc Rh Rh Rh Sc Rh Rh Rh Sc Rh Rh Rh Sc Rh Rh Rh Sc Rh Rh Rh Sc Rh Rh Rh Sc Rh Rh Rh Sc Rh Rh Rh Sc Rh Rh Rh Sc Rh Rh Rh Sc Rh Rh Rh Sc Rh Rh Rh Sc Rh Rh Rh Sc Rh Rh Rh Sc Rh Rh Rh Sc Rh Rh Rh H Y H H Y H H Y H H Y H H Y H H Y H H Y H H Y H H Y H H Y H H Y H H Y H H Y H H Y H H Y H H Y H H Y H H Y H H Y H H Y H H Y H H Y H H Y H H Y H H Y H H Y H H Y H H Y H", "substrate_atoms": 72, "positions_from_the_learned_potential_A": [[-2.75, 1.59, 7.3], [-6.87, 3.97, 7.38], [-5.5, 1.6, 7.39], [-4.13, 3.97, 7.38], [-5.5, 3.18, 9.58], [-1.39, 0.8, 9.55], [-2.75, 3.16, 9.54], [-4.12, 0.8, 9.54], [-0.0, -0.0, 11.79], [-4.13, 2.38, 11.79], [-2.75, -0.0, 11.79], [-6.88, 2.38, 11.79], [-2.75, 1.59, 14.0], [-6.88, 3.95, 14.03], [-5.51, 1.59, 14.04], [-4.14, 3.97, 14.04], [-5.53, 3.17, 16.32], [-1.41, 0.79, 16.25], [-2.78, 3.17, 16.25], [-4.1, 0.81, 16.24], [-5.44, -0.05, 18.3], [-4.19, 2.44, 18.61], [-2.78, 0.1, 18.63], [-1.32, 2.49, 18.39], [-5.5, -3.18, 7.3], [-1.37, 3.97, 7.38], [-8.25, -3.17, 7.39], [-6.88, -0.8, 7.38], [-0.0, 3.18, 9.58], [-4.14, 5.57, 9.55], [-5.5, -1.6, 9.54], [-6.87, -3.96, 9.54], [-2.75, 4.77, 11.79], [-6.88, -2.38, 11.79], [-5.5, 4.77, 11.79], [-1.38, 2.38, 11.79], [-5.49, 6.35, 13.99], [-1.4, 3.98, 14.02], [-8.25, -3.19, 14.01], [-6.87, -0.78, 14.01], [-0.02, 3.22, 16.15], [-4.16, 5.56, 16.29], [-5.45, -1.6, 16.2], [-6.89, 5.54, 16.18], [-0.09, 0.09, 18.36], [-6.93, -2.38, 18.25], [-5.64, 4.73, 18.56], [-4.29, 7.02, 18.67], [-8.25, 1.59, 7.3], [-4.12, -0.79, 7.38], [-2.75, 6.36, 7.39], [-1.38, -0.8, 7.38], [-2.75, -1.58, 9.58], [-6.89, 0.8, 9.55], [-0.0, 7.93, 9.54], [-1.36, 5.57, 9.54], [-5.5, 0.0, 11.79], [-1.38, 7.15, 11.79], [0.0, 4.77, 11.79], [-4.13, 7.15, 11.79], [-0.02, 6.35, 14.04], [-4.1, -0.8, 14.04], [-2.75, 6.36, 14.08], [-1.38, 8.72, 14.07], [-2.75, 7.92, 16.4], [-6.89, 0.82, 16.27], [-0.02, 7.91, 16.33], [-1.36, 5.57, 16.37], [-2.76, 4.75, 18.41], [-1.32, 7.14, 18.76], [-8.14, -0.0, 18.62], [-6.86, 2.43, 18.77], [-0.52, 3.2, 31.1], [-0.91, 5.24, 30.14], [-7.2, -0.2, 29.43], [-0.91, 5.25, 27.95], [-7.2, -0.2, 27.15], [-0.52, 3.2, 26.38], [-7.2, -0.21, 24.9], [-0.51, 3.18, 24.12], [-0.91, 5.23, 23.39], [-0.51, 3.16, 21.84], [-0.91, 5.24, 21.12], [-7.19, -0.16, 20.13], [-5.24, -0.88, 31.1], [-5.63, 1.16, 30.14], [-3.66, 0.48, 29.43], [-5.62, 1.16, 27.95], [-3.66, 0.48, 27.15], [-5.23, -0.88, 26.38], [-3.67, 0.48, 24.89], [-5.24, -0.89, 24.1], [-5.63, 1.16, 23.38], [-5.27, -0.84, 21.83], [-5.65, 1.27, 21.13], [-3.71, 0.39, 20.1], [-6.42, 5.25, 31.1], [-6.8, -2.24, 30.14], [-4.84, 6.61, 29.43], [-6.8, -2.24, 27.95], [-4.84, 6.61, 27.15], [-6.41, 5.25, 26.38], [-4.85, 6.61, 24.9], [-6.41, 5.26, 24.14], [-6.81, -2.25, 23.31], [-6.45, 5.34, 21.91], [-6.82, -2.28, 20.89], [-4.71, 6.68, 20.33], [-1.7, -0.2, 31.1], [-2.09, 1.84, 30.14], [-0.12, 1.16, 29.43], [-2.09, 1.84, 27.95], [-0.12, 1.16, 27.15], [-1.69, -0.2, 26.38], [-0.12, 1.15, 24.89], [-1.7, -0.2, 24.13], [-2.08, 1.84, 23.33], [-1.66, -0.18, 21.91], [-2.12, 1.85, 20.89], [-0.12, 0.98, 20.47], [-2.88, 5.93, 31.1], [-3.27, -1.56, 30.14], [-1.3, 7.29, 29.43], [-3.27, -1.56, 27.95], [-1.3, 7.29, 27.15], [-2.87, 5.93, 26.38], [-1.3, 7.29, 24.91], [-2.87, 5.93, 24.14], [-3.28, -1.56, 23.36], [-2.9, 5.92, 21.92], [-3.21, -1.54, 21.07], [-1.28, 7.28, 20.45], [-4.06, 2.52, 31.1], [-4.45, 4.56, 30.14], [-2.48, 3.89, 29.43], [-4.45, 4.57, 27.95], [-2.48, 3.88, 27.15], [-4.05, 2.52, 26.38], [-2.48, 3.88, 24.89], [-4.03, 2.52, 24.14], [-4.44, 4.58, 23.37], [-3.97, 2.49, 21.92], [-4.52, 4.53, 21.1], [-2.55, 4.03, 20.5], [-7.6, 1.84, 31.1], [-7.98, 3.88, 30.14], [-6.02, 3.21, 29.43], [-7.98, 3.89, 27.95], [-6.02, 3.2, 27.15], [-7.59, 1.84, 26.38], [-6.01, 3.21, 24.9], [-7.6, 1.82, 24.18], [-7.98, 3.87, 23.4], [-7.63, 1.74, 21.99], [-7.92, 3.79, 21.2], [-6.0, 3.21, 22.09]], "relaxed_positions_A": [[-2.75, 1.59, 7.3], [-6.87, 3.97, 7.38], [-5.5, 1.6, 7.39], [-4.13, 3.97, 7.38], [-5.5, 3.18, 9.58], [-1.39, 0.8, 9.55], [-2.75, 3.16, 9.54], [-4.12, 0.8, 9.54], [0.0, 0.0, 11.79], [-4.13, 2.38, 11.79], [-2.75, 0.0, 11.79], [-6.88, 2.38, 11.79], [-2.74, 1.59, 13.99], [-6.88, 3.95, 14.05], [-5.51, 1.62, 14.04], [-4.15, 3.96, 14.05], [-5.53, 3.16, 16.35], [-1.42, 0.79, 16.24], [-2.79, 3.17, 16.25], [-4.12, 0.82, 16.23], [-5.43, -0.02, 18.27], [-4.17, 2.44, 18.64], [-2.8, 0.11, 18.64], [-1.33, 2.48, 18.39], [-5.5, -3.18, 7.3], [-1.37, 3.97, 7.38], [-8.25, -3.17, 7.39], [-6.88, -0.8, 7.38], [-0.0, 3.18, 9.58], [-4.14, 5.57, 9.55], [-5.5, -1.6, 9.54], [-6.87, -3.96, 9.54], [-2.75, 4.77, 11.79], [-6.88, -2.38, 11.79], [-5.5, 4.77, 11.79], [-1.38, 2.38, 11.79], [-5.49, 6.35, 13.99], [-1.4, 3.98, 14.02], [-8.24, -3.18, 14.01], [-6.87, -0.78, 14.01], [-0.04, 3.22, 16.15], [-4.13, 5.55, 16.28], [-5.46, -1.6, 16.2], [-6.89, 5.53, 16.2], [-0.11, 0.09, 18.35], [-6.95, -2.36, 18.26], [-5.64, 4.74, 18.56], [-4.31, 7.03, 18.66], [-8.25, 1.59, 7.3], [-4.12, -0.79, 7.38], [-2.75, 6.36, 7.39], [-1.38, -0.8, 7.38], [-2.75, -1.58, 9.58], [-6.89, 0.8, 9.55], [-0.0, 7.93, 9.54], [-1.36, 5.57, 9.54], [-5.5, 0.0, 11.79], [-1.38, 7.15, 11.79], [0.0, 4.77, 11.79], [-4.13, 7.15, 11.79], [-0.03, 6.35, 14.03], [-4.09, -0.8, 14.06], [-2.76, 6.37, 14.09], [-1.4, 8.71, 14.08], [-2.75, 7.93, 16.45], [-6.9, 0.83, 16.27], [-0.03, 7.92, 16.32], [-1.36, 5.59, 16.35], [-2.76, 4.75, 18.39], [-1.33, 7.13, 18.77], [-8.13, -0.0, 18.6], [-6.87, 2.45, 18.84], [-0.51, 3.19, 31.09], [-0.9, 5.23, 30.13], [-7.18, -0.21, 29.42], [-0.89, 5.23, 27.94], [-7.18, -0.21, 27.14], [-0.5, 3.19, 26.37], [-7.18, -0.22, 24.91], [-0.5, 3.18, 24.13], [-0.9, 5.21, 23.37], [-0.49, 3.15, 21.84], [-0.87, 5.23, 21.12], [-7.12, -0.15, 20.06], [-5.23, -0.89, 31.09], [-5.61, 1.15, 30.13], [-3.64, 0.47, 29.42], [-5.61, 1.15, 27.94], [-3.64, 0.47, 27.14], [-5.22, -0.89, 26.37], [-3.66, 0.47, 24.9], [-5.24, -0.89, 24.1], [-5.61, 1.16, 23.39], [-5.25, -0.86, 21.82], [-5.62, 1.28, 21.17], [-3.74, 0.39, 20.09], [-6.41, 5.23, 31.09], [-6.79, -2.26, 30.13], [-4.82, 6.6, 29.42], [-6.79, -2.26, 27.94], [-4.82, 6.59, 27.14], [-6.4, 5.23, 26.37], [-4.82, 6.61, 24.9], [-6.4, 5.27, 24.16], [-6.8, -2.26, 23.29], [-6.45, 5.32, 21.91], [-6.8, -2.31, 20.9], [-4.7, 6.63, 20.32], [-1.69, -0.21, 31.09], [-2.07, 1.83, 30.13], [-0.11, 1.15, 29.42], [-2.07, 1.83, 27.94], [-0.11, 1.15, 27.14], [-1.68, -0.21, 26.37], [-0.11, 1.15, 24.89], [-1.7, -0.2, 24.13], [-2.06, 1.84, 23.31], [-1.65, -0.17, 21.91], [-2.11, 1.86, 20.91], [-0.12, 0.96, 20.42], [-2.87, 5.91, 31.09], [-3.25, -1.58, 30.13], [-1.29, 7.28, 29.42], [-3.25, -1.57, 27.94], [-1.29, 7.27, 27.14], [-2.86, 5.91, 26.37], [-1.3, 7.29, 24.92], [-2.86, 5.93, 24.14], [-3.27, -1.57, 23.35], [-2.87, 5.9, 21.91], [-3.2, -1.55, 21.08], [-1.28, 7.28, 20.46], [-4.05, 2.51, 31.09], [-4.43, 4.55, 30.13], [-2.47, 3.87, 29.42], [-4.43, 4.55, 27.94], [-2.47, 3.87, 27.14], [-4.04, 2.51, 26.37], [-2.46, 3.88, 24.9], [-4.01, 2.5, 24.15], [-4.42, 4.57, 23.38], [-3.94, 2.51, 21.91], [-4.5, 4.52, 21.12], [-2.53, 4.04, 20.42], [-7.58, 1.83, 31.09], [-7.97, 3.87, 30.13], [-6.0, 3.19, 29.42], [-7.97, 3.87, 27.94], [-6.0, 3.19, 27.14], [-7.58, 1.83, 26.37], [-6.0, 3.2, 24.91], [-7.61, 1.81, 24.19], [-7.97, 3.88, 23.41], [-7.61, 1.73, 21.99], [-7.91, 3.79, 21.22], [-5.99, 3.21, 22.16]], "largest_force_eV_per_A": 0.021}, "notes_on_the_results": {"warnings": ["The joined cell has rearranged, moving an atom of H in YH₂ by 1.8 Å, and another search could end elsewhere."]}, "run_times": ["structure search with the learned potential PET-MAD and D3 (156 atoms): 220 s on 16 vCPUs (AMD EPYC).", "r²SCAN+rVV10 relaxation of a slab in our DFT code, 3 runs (72 to 156 atoms): 49 to 344 s each on 16 vCPUs (Intel Xeon).", "r²SCAN+rVV10 single point of a slab in our DFT code, 3 runs (72 to 156 atoms): 69 to 418 s each on 16 vCPUs (Intel Xeon)."]}